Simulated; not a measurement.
{"formula": "Pu2Ir5B4", "space_group": "Fmmm", "property": "Mössbauer parameters", "of": {"nucleus": "193Ir"}, "method": {"name": "r²SCAN", "program": "dft", "known_error": "These runs use the DFT code's usual PAW data, as the ground state did."}, "notes": ["The hyperfine field rests on the calculated magnetic order, leaves out its orbital and dipolar parts, which can be as large, and isn't given as a value. It has hardly been tested at this nucleus, and may be several times off.", "Spin–orbit coupling is left out, which can move the gradients at and beside Pu and Ir. In our tests it moved some heavy elements' by next to nothing, and Bi's in Bi₂Se₃ by over half.", "The gradients are those of the magnetic state, whose order, uneven filling of the orbitals or slight distortion can give a site a gradient or an asymmetry that the structure's symmetry forbids.", "The remaining notes are on the crystal's structure and ground state.", "A partly filled 5f shell has several states in r²SCAN, and a calculation can end in one that is up to 0.1 eV per atom above the lowest, with another gap and another ranking of the magnetic orders. In our tests, r²SCAN's volumes for metals with moments on plutonium ran from 6% too small to 10% too large.", "The ground state's moments on plutonium are the spins alone, without the orbital moments that spin–orbit coupling brings. The real moments on plutonium, and their order, may be quite different, and in many such metals they vanish.", "DFT can miss strong correlation in the 5f bands of plutonium, so the real states at the Fermi level may be quite different.", "r²SCAN can give a metal moments that are too large, or that the real one lacks, and can choose the wrong order."], "structure": {"cell": {"a": 5.503, "b": 9.929, "c": 11.278}, "sites": [["Pu", "8i", 0, 0, 0.3613], ["Ir", "4a", 0, 0, 0], ["Ir", "8e", 0.25, 0.25, 0], ["Ir", "8f", 0.25, 0.25, 0.25], ["B", "16m", 0, 0.1582, 0.1319]], "relaxed_in": "r²SCAN", "starting_structure": "a calculated one from the Open Quantum Materials Database"}, "values": {"sites": {"Ir1": {"isomer_shift_mm_per_s": 0.46, "quadrupole_splitting_mm_per_s": -3.4, "Vzz_1e21_V_per_m2": -21.1, "asymmetry": 0.52, "Vzz_axis": "along c", "contact_hyperfine_field_T": null}, "Ir2": {"isomer_shift_mm_per_s": -0.31, "quadrupole_splitting_mm_per_s": 2.16, "Vzz_1e21_V_per_m2": 14.0, "asymmetry": 0.11, "Vzz_axis": "along b", "contact_hyperfine_field_T": null}, "Ir3": {"isomer_shift_mm_per_s": 0.86, "quadrupole_splitting_mm_per_s": 1.92, "Vzz_1e21_V_per_m2": 12.4, "asymmetry": 0.16, "Vzz_axis": "along b", "contact_hyperfine_field_T": null}}, "mean_isomer_shift_mm_per_s": 0.31}, "ground_state": {"method": "r²SCAN", "program": "dft", "energy_above_hull_meV_per_atom": 0, "magnetic_order": "ferromagnetic"}, "notes_on_the_results": {"notes": ["The parameters are for atoms at rest. Velocities are for the γ ray of 73 keV. The splitting has the sign of eQVzz, for the ground level's tabulated quadrupole moment Q of +751 mb (Stone, IAEA, INDC(NDS)-0833, 2021). A site's number counts its element's sites in the structure's order.", "At Ir1 the calculation gives a contact hyperfine field of −14.4 T, counted as positive along the crystal's net spin moment.", "At Ir2 the calculation gives a contact hyperfine field of −14.8 T, counted as positive along the crystal's net spin moment.", "At Ir3 the calculation gives a contact hyperfine field of −20.2 T, counted as positive along the crystal's net spin moment.", "By Löwdin's projections in the DFT code, Ir1's d orbitals hold 7.77 electrons, and dxy + dx²−y² − (dxz + dyz)/2 − dz² is +0.04, with z along the axis of Vzz; Ir2's d orbitals hold 7.81 electrons, and dxy + dx²−y² − (dxz + dyz)/2 − dz² is −0.12, with z along the axis of Vzz; Ir3's d orbitals hold 7.77 electrons, and dxy + dx²−y² − (dxz + dyz)/2 − dz² is −0.30, with z along the axis of Vzz. These counts move charge from anions to cations, so they compare only between sites with like neighbours, and to about 0.03 electron. A positive imbalance makes Vzz more positive, but uneven p orbitals, which aren't counted, often outweigh it.", "The isomer shift is against Ir metal, from the density at the nucleus by a straight line that is fitted to the measured shifts of 7 sites. So few sites make the known error itself unsure, and five of them are complex ions, which we calculated in salts of our own choice."]}, "run_times": {"this_property": ["r²SCAN single point with electric field gradients (11 atoms, 1,372 k-points, spin-polarised): 72 s on 16 vCPUs (Intel Xeon).", "r²SCAN single point with electric field gradients on a coarser k-mesh as a check (11 atoms, 640 k-points, spin-polarised): 3.8 min on 4 vCPUs (Intel Xeon).", "r²SCAN single point (11 atoms, 768 k-points, spin-polarised): 94 s on 16 vCPUs (Intel Xeon).", "Together these used 60 vCPU-minutes."]}}